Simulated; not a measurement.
{"formula": "Ba2PdBi2", "space_group": "C2/m", "property": "orbital make-up of the electronic states", "method": {"name": "r²SCAN+rVV10, with Löwdin's projections of the states", "program": "our DFT code", "known_error": "In our tests on 61 crystals, our DFT code and VASP agreed within 0.05 eV on a centre and 1 point on a share nine times in ten, but another choice of orbitals often changes a share by 10 to 60% of itself, and typically moves a centre by 0.1 eV, or by 0.3 for an early metal's d and 0.7 for a metal's p."}, "notes": ["Our DFT code projects the states on free atoms' orbitals, made orthogonal by Löwdin's method, and our own script averages over energy, so counts and shares are approximate.", "A shell's centre is the mean energy of the middle 80% of its filled states, over all its element's atoms, and its marks are the means around their 10% and 90% points. Its count includes its share of the bonds, so a formally empty shell has one too.", "Energies are from the Fermi level, and states are counted down to −12 eV, or −17 for Ba 5p, Bi 6s and Bi 6p. A shell may have gaps between its marks, so its centre is a mean and needn't be a level. Weight in a distant band can pull a mark far out, and the centre too.", "Densities of states are of both spins, and are converged to about 5%, except beside narrow peaks and in dips. Those at the Fermi level are averaged over about 0.1 eV, so beside a steep edge they take in its tail.", "The rest of the states lies in shells that aren't named, such as most elements' outer s, or in no orbital, as between the atoms. Most metals' empty p shells aren't projected on, so their neighbours' counts and shares take in part of that weight.", "The empty d shell of Ba is projected on for the shares, and not for the counts.", "The d shell of Ba is wide enough to take in part of the neighbours' states, so its weight at the Fermi level can be too high.", "These states are calculated without spin–orbit coupling, which would split Ba 5p and Bi 6p."], "values": {"filled_shells": {"Ba 5p": {"electrons_per_atom": 6.0, "centre_eV": -14.06, "lower_mark_eV": -14.4, "upper_mark_eV": -13.5}, "Pd 4d": {"electrons_per_atom": 9.5, "centre_eV": -2.58, "lower_mark_eV": -3.5, "upper_mark_eV": -1.3}, "Bi 6s": {"electrons_per_atom": 1.8, "centre_eV": -10.74, "lower_mark_eV": -11.8, "upper_mark_eV": -8.6}, "Bi 6p": {"electrons_per_atom": 4.2, "centre_eV": -2.3, "lower_mark_eV": -4.3, "upper_mark_eV": -0.7}}, "states_at_the_fermi_level_per_eV_per_atom": 0.47, "mean_states_per_eV_per_atom_in_ranges_from_the_fermi_level": {"−1.5 to 0 eV": 0.59, "−0.3 to 0 eV": 0.28, "0 to 0.3 eV": 0.51, "0 to 1.5 eV": 0.51}, "shares_at_the_fermi_level_percent": {"Bi 6p": 46, "Ba 5d": 34, "Pd 4d": 10, "Bi 6s": 3, "the rest": 7}, "states_at_the_fermi_level_per_eV_per_atom_of_its_element": {"Ba 5d": 0.4, "Pd 4d": 0.23, "Bi 6s": 0.034, "Bi 6p": 0.53}}, "structure": {"cell": {"a": 12.256, "b": 5.028, "c": 12.381, "beta": 118.72}, "sites": [["Ba", "4i", 0.0084, 0, 0.3389], ["Ba", "4i", 0.1892, 0, 0.1194], ["Pd", "4i", 0.2746, 0, 0.6485], ["Bi", "4i", 0.3409, 0, 0.4463], ["Bi", "4i", 0.4923, 0, 0.1271]], "relaxed_in": "r²SCAN+rVV10", "starting_structure": "a calculated one from the Alexandria database"}, "ground_state": {"method": "r²SCAN+rVV10", "program": "our DFT code", "energy_above_hull_meV_per_atom": 57, "magnetic_order": "none"}, "notes_on_the_results": {"notes": ["Within 1.5 eV of the Fermi level the density of states, per eV and atom and averaged over about 0.1 eV, is highest (0.91) at −0.90 eV. Within 1.5 eV of the Fermi level it is lowest (0.24) at −0.20 eV."]}, "run_times": {"this_property": ["Our DFT code, r²SCAN+rVV10 single point with density of states, 2 runs (10 atoms, 8×8×8 k-mesh, 15×15×15 k-mesh for the density of states): 2.5 to 2.8 min each on 16 vCPUs (AMD EPYC).", "Of these, the runs added for the analysis of the shells (methods run: r²SCAN+rVV10) used 39 vCPU-minutes.", "Of these, the runs added for the analysis of the Fermi level (methods run: r²SCAN+rVV10) used 44 vCPU-minutes.", "A calculation may also rest on runs that weren't added for it."]}}